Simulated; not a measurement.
{"formula": "SnTaS3", "space_group": "Pnma", "property": "plasma frequency and Fermi velocity", "method": {"name": "r²SCAN+rVV10", "program": "The DFT code and BoltzTraP2 26.3.1", "known_error": "In our tests on 28 metals, its plasma frequencies missed the measured ones by 13% in the median and were mostly too high, most of all in the magnets Fe and FeSn, at 1.7 and 2.6 times the measured."}, "notes": ["BoltzTraP2 interpolated the bands from 616 irreducible k-points. The sums over the Fermi surface are at 300 K, without spin–orbit coupling. The plasma frequency is Drude's, unscreened. All electrons are taken to have one mean free path λ, which isn't calculated. Correlations that make electrons heavier are left out."], "values": {"plasma_frequency_eV": 2.28, "rms_fermi_velocity_1e5_m_per_s": 3.36, "resistivity_times_mean_free_path_1e-16_ohm_m2": 35.3, "lowest_plasma_frequency_eV": 0.91, "highest_plasma_frequency_eV": 3.64, "resistivity_times_mean_free_path_along_best_axis_1e-16_ohm_m2": 14.6, "resistivity_times_mean_free_path_along_worst_axis_1e-16_ohm_m2": 154}, "structure": {"cell": {"a": 8.723, "b": 3.505, "c": 14.112}, "sites": [["Sn", "4c", 0.0333, 0.25, 0.1677], ["Ta", "4c", 0.1373, 0.25, 0.547], ["S", "4c", 0.0329, 0.25, 0.386], ["S", "4c", 0.177, 0.25, 0.998], ["S", "4c", 0.2598, 0.25, 0.707]], "relaxed_in": "r²SCAN+rVV10", "starting_structure": "a calculated one from the Alexandria database"}, "ground_state": {"method": "r²SCAN+rVV10", "program": "dft", "energy_above_hull_meV_per_atom": 62, "magnetic_order": "none"}, "notes_on_the_results": {"notes": ["The plasma frequency is 3.64 eV along b, 1.21 along c and 0.91 along a, with a root mean square of 2.28. On their own k-mesh, these sums have 0.38 states per eV and atom at the Fermi level.", "The resistivity times λ is 14.6 × 10⁻¹⁶ Ω m² along b, 103 along c and 154 along a, with a harmonic mean of 35.3."]}, "run_times": {"this_property": ["r²SCAN+rVV10 single point with band energies, 7 runs (20 atoms, 96 k-points): from 22 s (bands at 48 k-points) to 71 s (bands at 616 k-points) on 16 vCPUs (Intel Xeon), summing to 5.1 min.", "BoltzTraP2, band interpolation and Boltzmann transport, 4 runs (20 atoms, 6 bands): from 3 s (48 irreducible k-points) to 4 s (616 irreducible k-points) on 4 vCPUs (AMD EPYC), summing to 13 s.", "Together these used 82 vCPU-minutes."]}}